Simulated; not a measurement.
{"series": "On amorphous Al₂O₃ with 7.2 F per nm², one Al atom takes one acac after another", "what_changes": "their number", "about": "These values are gathered from the members' own records, and the series may have further members that aren't given here. A pair of members is compared in the methods that have both. The methods disagree on it if two put it in opposite orders, each by more than any stated margin, and it's otherwise too close to tell if one is within that margin. Signs are counted likewise. A percentage is null where the mean size is within the margin. Agreement between methods doesn't show that they're right.", "quantities": [{"quantity": "the energy to take up the last ligand from its acid, in eV", "methods_and_checks": ["A model of a step in thermal atomic layer etching. Materials and reagents are varied systematically, so this pair needn't be a known or workable etch. Each value is the energy of its equation's right side less the left, so a large positive one is a very unfavourable step. What isn't in square brackets is a gas. Each gas is the one written molecule, though some would condense or form dimers, as those of Al and Ga do strongly. Plane-wave PAW DFT, with no zero-point terms. Learned potentials proposed the structures, r²SCAN+rVV10 converged them, and any other method is a single point on those. RPBE has no dispersion term, so can put a state that dispersion binds, as it does a large adsorbed molecule, far too high. This sort missed our check against the temperatures at which chlorosilanes and TiCl₄ begin to etch fluoride powders, which tests only an order. Over 17 cases, the energy of an atom's whole removal from one flat face in r²SCAN+rVV10 put 28 of 38 like pairs (74%) in the measured order, where the mark was 75% and chance gives 50%. Those cases rest on seven slabs, and no other ligand or sort of surface was tested. With two or more ligands on the atom, one search alone can miss a far lower form. "], "members": [{"member": "1", "note": "[surface] + Hacac → [Al with 1 acac] + HF. With 1 acac, the Al atom has moved 2.8 Å from its site. acac is acetylacetonate. The whole face can rebuild to a lower form. Its own record lists a doubt.", "r²SCAN+rVV10": -0.96, "HSE06-D3(BJ)": -0.98, "rev-vdW-DF2": -0.97, "RPBE": -0.52, "ωB97M-V": -1.16}, {"member": "2", "note": "[Al with 1 acac] + Hacac → [Al with 2 acac] + HF. With 1 acac, the Al atom has moved 2.8 Å from its site. With 2 acac, the Al atom has moved 2.8 Å from its site. acac is acetylacetonate. The whole face can rebuild to a lower form. Its own record lists a doubt.", "r²SCAN+rVV10": -0.26, "HSE06-D3(BJ)": -0.24, "rev-vdW-DF2": -0.06, "RPBE": 1.03, "ωB97M-V": -0.37}, {"member": "3", "note": "[Al with 2 acac] + Hacac → [Al with 3 acac] + HF. With 2 acac, the Al atom has moved 2.8 Å from its site. With 3 acac, the Al atom has moved 2.9 Å from its site. acac is acetylacetonate. The whole face can rebuild to a lower form. Its own record lists a doubt.", "r²SCAN+rVV10": 0.66, "HSE06-D3(BJ)": 0.57, "rev-vdW-DF2": 0.86, "ωB97M-V": 0.44}]}, {"quantity": "the energy for the atom to leave with its ligands, in eV", "methods_and_checks": ["A model of a step in thermal atomic layer etching. Materials and reagents are varied systematically, so this pair needn't be a known or workable etch. Each value is the energy of its equation's right side less the left, so a large positive one is a very unfavourable step. What isn't in square brackets is a gas. Each gas is the one written molecule, though some would condense or form dimers, as those of Al and Ga do strongly. Plane-wave PAW DFT, with no zero-point terms. Learned potentials proposed the structures, r²SCAN+rVV10 converged them, and any other method is a single point on those. RPBE has no dispersion term, so can put a state that dispersion binds, as it does a large adsorbed molecule, far too high. This sort missed our check against the temperatures at which chlorosilanes and TiCl₄ begin to etch fluoride powders, which tests only an order. Over 17 cases, the energy of an atom's whole removal from one flat face in r²SCAN+rVV10 put 28 of 38 like pairs (74%) in the measured order, where the mark was 75% and chance gives 50%. Those cases rest on seven slabs, and no other ligand or sort of surface was tested. With two or more ligands on the atom, one search alone can miss a far lower form. "], "members": [{"member": "1", "note": "[Al with 1 acac] → [vacancy] + AlF₂(acac). With 1 acac, the Al atom has moved 2.8 Å from its site. The whole face can rebuild to a lower form. Its own record lists a doubt.", "r²SCAN+rVV10": 3.09, "HSE06-D3(BJ)": 3.0, "RPBE": 1.39, "ωB97M-V": 3.1}, {"member": "2", "note": "[Al with 2 acac] → [vacancy] + AlF(acac)₂. With 2 acac, the Al atom has moved 2.8 Å from its site. The whole face can rebuild to a lower form. Its own record lists a doubt.", "r²SCAN+rVV10": 3.43, "HSE06-D3(BJ)": 3.33, "rev-vdW-DF2": 2.93, "RPBE": 0.73, "ωB97M-V": 3.51}, {"member": "3", "note": "[Al with 3 acac] → [vacancy] + Al(acac)₃. With 3 acac, the Al atom has moved 2.9 Å from its site. The whole face can rebuild to a lower form. Its own record lists a doubt.", "r²SCAN+rVV10": 2.67, "HSE06-D3(BJ)": 2.69, "rev-vdW-DF2": 2.04, "ωB97M-V": 2.9}]}, {"quantity": "the energy of the whole removal from this site, in eV", "methods_and_checks": ["A model of a step in thermal atomic layer etching. Materials and reagents are varied systematically, so this pair needn't be a known or workable etch. Each value is the energy of its equation's right side less the left, so a large positive one is a very unfavourable step. What isn't in square brackets is a gas. Each gas is the one written molecule, though some would condense or form dimers, as those of Al and Ga do strongly. Plane-wave PAW DFT, with no zero-point terms. Learned potentials proposed the structures, r²SCAN+rVV10 converged them, and any other method is a single point on those. RPBE has no dispersion term, so can put a state that dispersion binds, as it does a large adsorbed molecule, far too high. This sort missed our check against the temperatures at which chlorosilanes and TiCl₄ begin to etch fluoride powders, which tests only an order. Over 17 cases, the energy of an atom's whole removal from one flat face in r²SCAN+rVV10 put 28 of 38 like pairs (74%) in the measured order, where the mark was 75% and chance gives 50%. Those cases rest on seven slabs, and no other ligand or sort of surface was tested. With two or more ligands on the atom, one search alone can miss a far lower form. "], "members": [{"member": "1", "note": "[surface] + Hacac → [vacancy] + AlF₂(acac) + HF. The whole face can rebuild to a lower form. Its own record lists a doubt.", "HSE06-D3(BJ)": 2.02, "rev-vdW-DF2": 1.72, "RPBE": 0.87, "ωB97M-V": 1.94}, {"member": "2", "note": "[surface] + 2 Hacac → [vacancy] + AlF(acac)₂ + 2 HF. The whole face can rebuild to a lower form. Its own record lists a doubt.", "r²SCAN+rVV10": 2.21, "HSE06-D3(BJ)": 2.11, "rev-vdW-DF2": 1.89, "RPBE": 1.24, "ωB97M-V": 1.98}, {"member": "3", "note": "[surface] + 3 Hacac → [vacancy] + Al(acac)₃ + 3 HF. The whole face can rebuild to a lower form. Its own record lists a doubt.", "r²SCAN+rVV10": 2.11, "HSE06-D3(BJ)": 2.04, "rev-vdW-DF2": 1.86, "RPBE": 1.55, "ωB97M-V": 1.82}]}, {"quantity": "the energy to take up the last ligand from another reagent, in eV", "methods_and_checks": ["A model of a step in thermal atomic layer etching. Materials and reagents are varied systematically, so this pair needn't be a known or workable etch. Each value is the energy of its equation's right side less the left, so a large positive one is a very unfavourable step. What isn't in square brackets is a gas. Each gas is the one written molecule, though some would condense or form dimers, as those of Al and Ga do strongly. Plane-wave PAW DFT, with no zero-point terms. Learned potentials proposed the structures, r²SCAN+rVV10 converged them, and any other method is a single point on those. RPBE has no dispersion term, so can put a state that dispersion binds, as it does a large adsorbed molecule, far too high. This sort missed our check against the temperatures at which chlorosilanes and TiCl₄ begin to etch fluoride powders, which tests only an order. Over 17 cases, the energy of an atom's whole removal from one flat face in r²SCAN+rVV10 put 28 of 38 like pairs (74%) in the measured order, where the mark was 75% and chance gives 50%. Those cases rest on seven slabs, and no other ligand or sort of surface was tested. With two or more ligands on the atom, one search alone can miss a far lower form. "], "members": [{"member": "1", "note": "[surface] + Sn(acac)₂ → [Al with 1 acac] + SnF(acac). With 1 acac, the Al atom has moved 2.8 Å from its site. The whole face can rebuild to a lower form. Its own record lists a doubt.", "r²SCAN+rVV10": -1.19, "HSE06-D3(BJ)": -1.21, "rev-vdW-DF2": -1.24, "RPBE": -1.09, "ωB97M-V": -1.31}, {"member": "2", "note": "[Al with 1 acac] + Sn(acac)₂ → [Al with 2 acac] + SnF(acac). With 1 acac, the Al atom has moved 2.8 Å from its site. With 2 acac, the Al atom has moved 2.8 Å from its site. The whole face can rebuild to a lower form. Its own record lists a doubt.", "r²SCAN+rVV10": -0.49, "HSE06-D3(BJ)": -0.47, "rev-vdW-DF2": -0.32, "RPBE": 0.46, "ωB97M-V": -0.52}, {"member": "3", "note": "[Al with 2 acac] + Sn(acac)₂ → [Al with 3 acac] + SnF(acac). With 2 acac, the Al atom has moved 2.8 Å from its site. With 3 acac, the Al atom has moved 2.9 Å from its site. The whole face can rebuild to a lower form. Its own record lists a doubt.", "r²SCAN+rVV10": 0.43, "HSE06-D3(BJ)": 0.34, "rev-vdW-DF2": 0.59, "ωB97M-V": 0.3}]}, {"quantity": "the energy of the whole removal from this site by that reagent, in eV", "methods_and_checks": ["A model of a step in thermal atomic layer etching. Materials and reagents are varied systematically, so this pair needn't be a known or workable etch. Each value is the energy of its equation's right side less the left, so a large positive one is a very unfavourable step. What isn't in square brackets is a gas. Each gas is the one written molecule, though some would condense or form dimers, as those of Al and Ga do strongly. Plane-wave PAW DFT, with no zero-point terms. Learned potentials proposed the structures, r²SCAN+rVV10 converged them, and any other method is a single point on those. RPBE has no dispersion term, so can put a state that dispersion binds, as it does a large adsorbed molecule, far too high. This sort missed our check against the temperatures at which chlorosilanes and TiCl₄ begin to etch fluoride powders, which tests only an order. Over 17 cases, the energy of an atom's whole removal from one flat face in r²SCAN+rVV10 put 28 of 38 like pairs (74%) in the measured order, where the mark was 75% and chance gives 50%. Those cases rest on seven slabs, and no other ligand or sort of surface was tested. With two or more ligands on the atom, one search alone can miss a far lower form. "], "members": [{"member": "1", "note": "[surface] + Sn(acac)₂ → [vacancy] + AlF₂(acac) + SnF(acac). The whole face can rebuild to a lower form. Its own record lists a doubt.", "r²SCAN+rVV10": 1.9, "HSE06-D3(BJ)": 1.79, "rev-vdW-DF2": 1.46, "RPBE": 0.3, "ωB97M-V": 1.8}, {"member": "2", "note": "[surface] + 2 Sn(acac)₂ → [vacancy] + AlF(acac)₂ + 2 SnF(acac). The whole face can rebuild to a lower form. Its own record lists a doubt.", "r²SCAN+rVV10": 1.76, "rev-vdW-DF2": 1.37, "RPBE": 0.1, "ωB97M-V": 1.68}, {"member": "3", "note": "[surface] + 3 Sn(acac)₂ → [vacancy] + Al(acac)₃ + 3 SnF(acac). The whole face can rebuild to a lower form. Its own record lists a doubt.", "r²SCAN+rVV10": 1.42, "HSE06-D3(BJ)": 1.35, "rev-vdW-DF2": 1.07, "RPBE": -0.15, "ωB97M-V": 1.37}]}]}